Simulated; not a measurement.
{"formula": "La3Ga5O12", "space_group": "Ia-3d", "property": "refractive index and optical absorption", "method": {"name": "r²SCAN by independent particles, moved to HSE06's gap, without excitons, local fields, phonons or spin–orbit coupling", "program": "dft", "known_error": "In our tests on 54 crystals with direct gaps over 1.2 eV, it missed the refractive index measured below the gap by 3% on average, while Abbe numbers were about a quarter too high, and absorption near the edge was often only half the measured."}, "notes": ["r²SCAN misplaces the f levels of La, so the transitions from or to them are unreliable.", "The remaining notes are on the crystal's structure and ground state.", "The gap in r²SCAN is typically 20 to 30% too narrow, by our tests."], "structure": {"cell": {"a": 12.662}, "sites": [["La", "24c", 0.125, 0, 0.25], ["Ga", "16a", 0, 0, 0], ["Ga", "24d", 0.375, 0, 0.25], ["O", "96h", 0.0314, 0.0497, 0.6478]], "relaxed_in": "r²SCAN", "starting_structure": "a calculated one from the Materials Project"}, "values": {"refractive_index_at_long_wavelengths": 1.93, "electronic_permittivity": 3.71, "refractive_index_at_589_nm": 1.96, "abbe_number": 45, "onset_of_direct_absorption_at_1_per_μm_eV": 4.96, "onset_above_band_gap_eV": 0.19, "onset_of_direct_absorption_at_10_per_μm_eV": 6.2, "direct_absorption_at_589_nm_per_μm": 0, "efficiency_of_an_ideal_solar_cell_0.5_μm_thick_by_direct_absorption_percent": 0.0}, "ground_state": {"method": "r²SCAN", "program": "dft", "energy_above_hull_meV_per_atom": 0, "magnetic_order": "none"}, "notes_on_the_results": {"notes": ["Every transition is moved up by 1.11 eV, which makes the least direct gap 4.77 eV, as in HSE06. That is also its band gap.", "The transition across r²SCAN's least direct gap, at Γ, is forbidden or nearly so: its Kane energy 2|p|²/m is under 0.01 eV. The first transition at that point whose mean Kane energy is 1 eV or more lies 0.16 eV higher.", "Up to 12 eV, the mean ε₂, smoothed, has peaks of 4.6 at 8.2 eV, 4.6 at 10.2 eV and 5.3 at 10.9 eV.", "The onsets share the error of HSE06's gap. In our tests on crystals other than halides to which it gave 4 to 6 eV, HSE06 missed 14 measured band gaps by 0.4 eV on average, nearly always too narrow, and 28 edges of absorption by as much, either way."]}, "run_times": {"this_property": ["HSE06 single point (80 atoms, 2×2×2 k-mesh): 7.5 min on 32 vCPUs (AMD EPYC).", "r²SCAN single point with independent-particle optics, 2 runs (80 atoms, 3×3×3 k-mesh): 58 s (1 k-point for the optics, 275 empty bands) and 22 min (367 empty bands) on 16 vCPUs.", "Together these used 10 vCPU-hours."]}}